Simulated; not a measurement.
{"subject": "diamond with Si on 3.12% of the C sites (5.5×10²¹ cm⁻³)", "series": ["Dopants on 3.12% of the C sites of diamond (5.5×10²¹ cm⁻³)", "Si in diamond"], "host": {"name": "diamond", "space_group": "Fd-3m", "conventional_vectors_ang": {"a": [3.56, 0.0, 0.0], "b": [0.0, 3.56, 0.0], "c": [0.0, 0.0, 3.56]}, "about": "Its lattice was relaxed beforehand in our DFT code, with r²SCAN.", "conduction_edge_at": "0.73 of the way from Γ to X", "valence_edge_at": "Γ"}, "cell": {"about": "One neutral dopant in a periodic cell with the undoped lattice, so the dopants form an ordered array, all of them substitutional, with no pairs, clusters or compensating defects. It doesn't show whether so much can be dissolved, or how much of it would be active in a real sample. In particular, one neutral dopant can't form a negative DX centre by taking another's electron.", "formula": "C31Si", "nearest_dopants_apart_ang": 6.2, "vectors_ang": [[-3.56, 3.56, 3.56], [3.56, -3.56, 3.56], [3.56, 3.56, -3.56]]}, "structure": {"method": "r²SCAN in VASP 6.6.1 (our patched build), on a k-mesh of 4×4×4, shifted off Γ, with our own optimiser. PBEsol first relaxed 6 starts with no symmetry in a cell of 64 atoms: the dopant on its site, with its neighbours moved out or in, with a bond broken in either of two ways, and shaken. r²SCAN then relaxed the lowest few there, each with the symmetry that it nearly had, and the best once more with no symmetry and a bond stretched. The lowest, and up to three others that might be lower at this concentration, were then relaxed in this cell. A form with less symmetry is taken only if it's lower by about 0.03 eV. In r²SCAN, a dopant whose valence differs from the replaced atom's began with a moment, and unless one is given lost it, or was lower without it. A hybrid's own relaxation, which wasn't run, might trap a carrier that this leaves free.", "site": "C site, beside 4 C", "point_group": "-43m", "keeps_the_site's_symmetry": true, "dopant's_move_ang": 0.0, "bonds_ang": ["C 1.718", "C 1.718", "C 1.718", "C 1.718"], "the_replaced_atom's_bonds_ang": ["C 1.541", "C 1.541", "C 1.541", "C 1.541"], "atoms_near_the_dopant_ang": ["Si 0.000 0.000 0.000", "C -0.992 -0.992 -0.992", "C 0.992 0.992 -0.992", "C 0.992 -0.992 0.992", "C -0.992 0.992 0.992", "C 0.016 -1.807 1.807", "C 0.016 1.807 -1.807", "C -1.807 0.016 1.807", "C 1.807 1.807 -0.016", "C 1.807 -0.016 1.807", "C -1.807 1.807 0.016", "C -0.016 1.807 1.807", "C -0.016 -1.807 -1.807", "C 1.807 0.016 -1.807", "C 1.807 -1.807 0.016", "C -1.807 -0.016 -1.807", "C -1.807 -1.807 -0.016", "C -0.874 -2.678 0.874", "C 2.678 -0.874 -0.874", "C -0.874 0.874 -2.678", "C -2.678 -0.874 0.874", "C -2.678 0.874 -0.874", "C -0.874 2.678 -0.874", "C -0.874 -0.874 2.678", "C 2.678 0.874 0.874", "C 0.874 -0.874 -2.678", "C 0.874 -2.678 -0.874", "C 0.874 2.678 0.874", "C 0.874 0.874 2.678"]}, "lattice_strain": {"method": "r²SCAN in VASP 6.6.1 (our patched build): the doped cell's stress, less the undoped cell's and corrected for the plane waves' cutoff and the forces left on its atoms, over the host's stiffness. This is the strain that would free the cell, to first order, averaged over the dopant's orientations. It includes the free carriers' own effect. The bands below are at the undoped lattice, and the gap's further change is the undoped host's under this strain, in r²SCAN.", "known_error": "Against measured lattices, for 17 dopants in Si, Ge, diamond, GaAs, GaSb and two oxides, the median error in the strain over the dopants' density was 0.25 Å³, or 9%, with every sign right, which passed our check. In those oxides, Nb's in SrTiO₃ was 1% too large, and Sn's in In₂O₃ 37% too small. It has no layered host.", "mean_linear_strain_percent": 1.695, "linear_strain_over_the_dopants'_density_ang3": 3.06, "gap's_further_change_eV": -0.117}, "bands": {"method": "Each method is a self-consistent run in VASP 6.6.1 (our patched build) on the structure above, with a Gaussian smearing of 0.08 eV and no spin–orbit coupling. Our own script unfolds its orbitals by projecting them on the host's Bloch states. A doped cell's band edge is where most of the weight of the host's edge state has gone, so the dopant's own states may lie in the gap beyond it. Where the dopant splits degenerate states, an edge or valley is the mean of those that fold onto one k-point of the cell. Changes are from the same cell with no dopant, and an edge's own shift is against the mean potential at the cores of the host's atoms beyond the dopant's neighbours. A share on an atom is that of the weight within all the atoms' spheres. Carriers count as free where over half of their orbital (or 35%, if that gives a whole number of them) lies on the host's few states nearest the edge, or nearly all on its nearest dozen, and the edge itself holds some. Two filled orbitals that share one such state evenly count as one. The plane waves reach 430 eV, with the PAW files C_GW and Si_GW. The array folds host states near the conduction edge onto each other, and the dopant's self-consistent potential mixes them. The scattering potential is the root-mean-square matrix element between those that first become nearly level, about 0.34 eV from the edge and 1.25 Å⁻¹ apart, times the cell's volume. Where a second band is nearly level at the same wavevector, the mean includes the element with it too, which may be zero by symmetry. In the Born approximation the rate of scattering between them goes as its square. It isn't a mobility, and says nothing of scattering between other states. It's left out where the dopant mixes them strongly with further levels.", "known_error": "For 11 isovalent dopants in tetrahedral hosts and In₂O₃, HSE06's change of gap, with the lattice free, always had the measured sign, and a median error of 0.02 eV, or 18% (15 to 34% in the meta-GGAs). It missed our check on the differences between one host's dopants. In our tests on F in ZnO and Al in Si, a cutoff of 620 eV with finer grids moved the meta-GGAs' change of gap, Fermi level and mass by at most 1%. For Al in 54 atoms of Si, a finer k-mesh moved HSE06's by 3%, 1% and under 1%. The array's shape matters. For 147 dopants in two shapes of cell, scaled to one concentration, r²SCAN's change of gap differed by a median of 0.012 eV (28% of it), and for one in ten by over 0.04 eV, or more than its own size.", "HSE06, a screened hybrid": {"k_mesh": "3×3×3, through Γ", "spin": "It was run without spin.", "outcome": "It gives no free carriers.", "undoped_gap_eV": 5.296, "gap_change_eV": -0.324, "conduction_edge": {"shift_eV": -0.112, "weight_kept_percent": 95, "on_the_dopant_percent": 9.4}, "valence_edge": {"shift_eV": 0.212, "weight_kept_percent": 91, "on_the_dopant_percent": 5.7}, "gap_between_the_cell's_filled_and_empty_bands_at_the_k_points_run_eV": 4.972, "conduction_band_at_the_level_that_one_electron_for_each_dopant_would_reach": {"slope_over_the_undoped_band's": 0.98, "at_each_pair_of_k_points": [0.98, 0.97, 0.97, 0.97], "with_only_the_seven_nearest_put_down_to_the_array": 0.96, "with_the_array's_own_slowing": 0.9, "weight_kept_percent": 89, "on_the_dopant_percent": 9.7, "mostly_in_its_shell": "d", "on_the_replaced_atom_when_undoped_percent": 3.1}, "scattering_potential_for_electrons_eV_ang3": 20.0}, "r²SCAN, a meta-GGA": {"k_mesh": "6×6×6, shifted off Γ", "spin": "It was run without spin.", "outcome": "It gives no free carriers.", "undoped_gap_eV": 4.331, "gap_change_eV": -0.291, "conduction_edge": {"shift_eV": -0.076, "weight_kept_percent": 95, "on_the_dopant_percent": 8.6}, "valence_edge": {"shift_eV": 0.215, "weight_kept_percent": 91, "on_the_dopant_percent": 5.7}, "gap_between_the_cell's_filled_and_empty_bands_at_the_k_points_run_eV": 4.03, "conduction_band_at_the_level_that_one_electron_for_each_dopant_would_reach": {"slope_over_the_undoped_band's": 0.98, "at_each_pair_of_k_points": [0.98, 0.98, 0.98, 0.98], "with_only_the_seven_nearest_put_down_to_the_array": 0.97, "with_the_array's_own_slowing": 0.91, "weight_kept_percent": 89, "on_the_dopant_percent": 8.7, "mostly_in_its_shell": "d", "on_the_replaced_atom_when_undoped_percent": 3.1}, "scattering_potential_for_electrons_eV_ang3": 20.0}, "TASK, a meta-GGA made for band gaps": {"k_mesh": "6×6×6, shifted off Γ", "spin": "It was run without spin.", "outcome": "It gives no free carriers.", "undoped_gap_eV": 4.302, "gap_change_eV": -0.266, "conduction_edge": {"shift_eV": -0.044, "weight_kept_percent": 95, "on_the_dopant_percent": 7.8}, "valence_edge": {"shift_eV": 0.222, "weight_kept_percent": 92, "on_the_dopant_percent": 5.4}, "gap_between_the_cell's_filled_and_empty_bands_at_the_k_points_run_eV": 4.029, "conduction_band_at_the_level_that_one_electron_for_each_dopant_would_reach": {"slope_over_the_undoped_band's": 0.98, "at_each_pair_of_k_points": [0.98, 0.98, 0.98, 0.98], "with_only_the_seven_nearest_put_down_to_the_array": 0.97, "with_the_array's_own_slowing": 0.91, "weight_kept_percent": 90, "on_the_dopant_percent": 7.8, "mostly_in_its_shell": "d", "on_the_replaced_atom_when_undoped_percent": 3.1}, "scattering_potential_for_electrons_eV_ang3": 22.0}, "LAK, a meta-GGA made for gaps and bonding": {"k_mesh": "6×6×6, shifted off Γ", "spin": "It was run without spin.", "outcome": "It gives no free carriers.", "undoped_gap_eV": 4.751, "gap_change_eV": -0.316, "conduction_edge": {"shift_eV": -0.08, "weight_kept_percent": 95, "on_the_dopant_percent": 8.7}, "valence_edge": {"shift_eV": 0.236, "weight_kept_percent": 91, "on_the_dopant_percent": 5.9}, "gap_between_the_cell's_filled_and_empty_bands_at_the_k_points_run_eV": 4.43, "conduction_band_at_the_level_that_one_electron_for_each_dopant_would_reach": {"slope_over_the_undoped_band's": 0.98, "at_each_pair_of_k_points": [0.98, 0.98, 0.98, 0.98], "with_only_the_seven_nearest_put_down_to_the_array": 0.97, "with_the_array's_own_slowing": 0.91, "weight_kept_percent": 90, "on_the_dopant_percent": 8.8, "mostly_in_its_shell": "d", "on_the_replaced_atom_when_undoped_percent": 3.1}, "scattering_potential_for_electrons_eV_ang3": 20.0}, "agreement": "The methods agree on the number of free carriers. At the undoped lattice the gap narrows in HSE06, r²SCAN, TASK and LAK."}, "run_times": ["PBEsol relaxation of a doped cell in VASP, 6 runs (64 atoms): 80 to 201 s each on 8 vCPUs (AMD EPYC, Intel Xeon).", "r²SCAN relaxation of a doped cell in VASP, 2 runs (32 to 64 atoms): 151 to 245 s each on 8 vCPUs (AMD EPYC, Intel Xeon).", "r²SCAN relaxation of a doped cell in VASP (64 atoms): 519 s on 32 vCPUs (AMD EPYC).", "r²SCAN stress of the doped cell in VASP (32 atoms): 179 s on 8 vCPUs (AMD EPYC).", "r²SCAN stress of the undoped cell in VASP (32 atoms): 133 s on 8 vCPUs (AMD EPYC).", "r²SCAN bands of the doped cell in VASP (32 atoms): 202 s on 8 vCPUs (AMD EPYC).", "r²SCAN bands of the undoped cell in VASP (32 atoms): 148 s on 16 vCPUs (AMD EPYC).", "TASK bands of the doped cell in VASP (32 atoms): 159 s on 8 vCPUs (AMD EPYC).", "TASK bands of the undoped cell in VASP (32 atoms): 151 s on 16 vCPUs (AMD EPYC).", "LAK bands of the doped cell in VASP (32 atoms): 181 s on 8 vCPUs (AMD EPYC).", "LAK bands of the undoped cell in VASP (32 atoms): 89 s on 16 vCPUs (AMD EPYC).", "HSE06 bands of the doped cell in VASP (32 atoms): 649 s on 16 vCPUs (AMD EPYC).", "HSE06 bands of the undoped cell in VASP (32 atoms): 413 s on 32 vCPUs (AMD EPYC)."]}